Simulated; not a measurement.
{"formula": "Cu5ZnGaAl2", "space_group": "Cmc2_1", "property": "orbital make-up of the electronic states", "method": {"name": "r²SCAN, with Löwdin's projections of the states", "program": "our DFT code", "known_error": "In our tests on 61 crystals, our DFT code and VASP agreed within 0.05 eV on a centre and 1 point on a share nine times in ten, but another choice of orbitals often changes a share by 10 to 60% of itself, and typically moves a centre by 0.1 eV, or by 0.3 for an early metal's d and 0.7 for a metal's p."}, "notes": ["Our DFT code projects the states on free atoms' orbitals, made orthogonal by Löwdin's method, and our own script averages over energy, so counts and shares are approximate.", "A shell's centre is the mean energy of the middle 80% of its filled states, over all its element's atoms, and its marks are the means around their 10% and 90% points. Its count includes its share of the bonds, so a formally empty shell has one too.", "In our tests against measurement (in arXiv:1505.05245 and arXiv:2007.11150), r²SCAN put the d states of Zn and Cd 1.6 to 3.2 eV too high.", "Energies are from the Fermi level, and states are counted down to −12 eV, or −17 for Zn 3d, Ga 4s, Ga 4p and Al 3p. A shell may have gaps between its marks, so its centre is a mean and needn't be a level. Weight in a distant band can pull a mark far out, and the centre too.", "Densities of states are of both spins, and are converged to about 5%, except beside narrow peaks and in dips. Those at the Fermi level are averaged over about 0.1 eV, so beside a steep edge they take in its tail.", "The rest of the states lies in shells that aren't named, such as most elements' outer s, or in no orbital, as between the atoms. Most metals' empty p shells aren't projected on, so their neighbours' counts and shares take in part of that weight."], "structure": {"cell": {"a": 4.112, "b": 12.645, "c": 9.329}, "sites": [["Cu", "4a", 0, 0.019, -0.0018], ["Cu", "4a", 0, 0.0839, 0.2392], ["Cu", "4a", 0, 0.1683, 0.5081], ["Cu", "4a", 0, 0.2223, 1], ["Cu", "4a", 0, 0.439, 0.1403], ["Zn", "4a", 0, 0.1093, 0.7695], ["Ga", "4a", 0, 0.2711, 0.2866], ["Al", "4a", 0, 0.3677, 0.5832], ["Al", "4a", 0, 0.4288, 0.8808]], "relaxed_in": "r²SCAN", "starting_structure": "a calculated one from the Alexandria database"}, "values": {"filled_shells": {"Cu 3d": {"electrons_per_atom": 9.7, "centre_eV": -3.75, "lower_mark_eV": -5.0, "upper_mark_eV": -2.6}, "Zn 3d": {"electrons_per_atom": 10.0, "centre_eV": -7.85, "lower_mark_eV": -8.1, "upper_mark_eV": -7.2}, "Ga 4s": {"electrons_per_atom": 1.4, "centre_eV": -6.53, "lower_mark_eV": -9.8, "upper_mark_eV": -1.4}, "Ga 4p": {"electrons_per_atom": 2.7, "centre_eV": -3.85, "lower_mark_eV": -7.9, "upper_mark_eV": -0.8}, "Al 3p": {"electrons_per_atom": 2.6, "centre_eV": -4.05, "lower_mark_eV": -8.2, "upper_mark_eV": -0.8}}, "states_at_the_fermi_level_per_eV_per_atom": 0.28, "mean_states_per_eV_per_atom_in_ranges_from_the_fermi_level": {"−1.5 to 0 eV": 0.29, "−0.3 to 0 eV": 0.27, "0 to 0.3 eV": 0.29, "0 to 1.5 eV": 0.24}, "shares_at_the_fermi_level_percent": {"Al 3p": 26, "Cu 3d": 17, "Ga 4p": 15, "Ga 4s": 5, "the rest": 37}, "states_at_the_fermi_level_per_eV_per_atom_of_its_element": {"Cu 3d": 0.086, "Zn 3d": 0.009, "Ga 4s": 0.13, "Ga 4p": 0.37, "Al 3p": 0.33}}, "ground_state": {"method": "r²SCAN", "program": "our DFT code", "energy_above_hull_meV_per_atom": 111, "magnetic_order": "none"}, "notes_on_the_results": {"notes": ["Within 1.5 eV of the Fermi level the density of states, per eV and atom and averaged over about 0.1 eV, is highest (0.39) at the lower end of that range. Within 1.5 eV of the Fermi level it is lowest (0.16) at +1.45 eV."]}, "run_times": {"this_property": ["Our DFT code, r²SCAN single point with density of states (18 atoms, 324 k-points, 2,023-point k-mesh for the density of states): 5.7 min on 16 vCPUs (Intel Xeon)."]}}